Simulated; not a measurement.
{"formula": "Cs2TlBiO4", "space_group": "I-4", "property": "electric field gradients and quadrupole couplings", "method": {"name": "r²SCAN", "program": "dft", "known_error": "In our tests on 74 crystals, 83 quadrupole couplings of various elements lay typically 10% from the measured ones, and within 25% four times in five, though small ones can be far off."}, "notes": ["The gradients are for atoms at rest. Vzz is the tensor's principal value of largest size. A coupling is the size of eQVzz/h, for the isotope's tabulated quadrupole moment Q (Stone, IAEA, INDC(NDS)-0833, 2021, and for Bi arXiv:2503.19488). A site's number counts its element's sites in the structure's order. The gradients are calculated with harder PAW data than usual, which can change the gradients at elements other than Bi by about a tenth.", "Spin–orbit coupling is left out, which can move the gradients at and beside Tl and Bi. In our tests it moved some heavy elements' by next to nothing, and Bi's in Bi₂Se₃ by over half.", "The remaining notes are on the crystal's structure and ground state.", "With spin–orbit coupling a gap in r²SCAN is usually too narrow, so it needn't be nearer the real one than the gap without."], "structure": {"cell": {"a": 6.587, "c": 8.702}, "sites": [["Cs", "2a", 0, 0, 0], ["Cs", "2c", 0, 0.5, 0.25], ["Tl", "2b", 0, 0, 0.5], ["Bi", "2d", 0, 0.5, 0.75], ["O", "8g", 0.1434, 0.249, 0.6231]], "relaxed_in": "r²SCAN", "starting_structure": "a calculated one from the Alexandria database"}, "values": {"sites": {"Cs1": {"Vzz_1e21_V_per_m2": 7.5, "asymmetry": 0.0, "isotope": "133Cs", "quadrupole_coupling_size_MHz": 0.622, "highest_NQR_line_MHz": 0.133}, "Cs2": {"Vzz_1e21_V_per_m2": 6.89, "asymmetry": 0.0, "isotope": "133Cs", "quadrupole_coupling_size_MHz": 0.571, "highest_NQR_line_MHz": 0.122}, "Tl": {"Vzz_1e21_V_per_m2": 16.2, "asymmetry": 0.0}, "Bi": {"Vzz_1e21_V_per_m2": 5.06, "asymmetry": 0.0, "Vzz_axis": "along c", "isotope": "209Bi", "quadrupole_coupling_size_MHz": 51.7, "highest_NQR_line_MHz": 8.61}, "O": {"Vzz_1e21_V_per_m2": 9.51, "asymmetry": 0.19, "isotope": "17O", "quadrupole_coupling_size_MHz": 5.89, "highest_NQR_line_MHz": 1.75}}}, "ground_state": {"method": "r²SCAN", "program": "dft", "energy_above_hull_meV_per_atom": 74, "magnetic_order": "none"}, "notes_on_the_results": {"notes": ["By Löwdin's projections, Bi's p orbital along the axis of Vzz holds 0.58 electrons, and the two across it 0.56 each on average. These counts move charge from anions to cations, so they compare only between sites with like neighbours, and to about 0.03 electron. In our tests an imbalance of under 0.2 electron followed the gradient poorly.", "The remaining notes are on the crystal's structure and ground state.", "At its size, the gap in r²SCAN is typically 20 to 40% too narrow, by our tests, and can be under half the real one."]}, "run_times": {"this_property": ["r²SCAN single point with electric field gradients (8 atoms, 192 k-points, 800 eV cutoff): 48 s on 4 vCPUs (Intel Xeon).", "r²SCAN single point (8 atoms, 192 k-points): 20 s on 4 vCPUs (Intel Xeon).", "Together these used 4.5 vCPU-minutes."]}}